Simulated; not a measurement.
{"formula": "Sc2CoSi2", "space_group": "C2/m", "property": "core-level shift in X-ray photoemission", "of": {"line": "Sc 2p", "reference": "scandium, in space group 194"}, "method": {"name": "r²SCAN without spin–orbit coupling, with a core electron lifted to the Fermi level on one atom in a supercell of 100 atoms, and the valence electrons relaxed (ΔSCF). Our own script subtracts the reference crystal's result", "program": "VASP 6.6.1", "known_error": "Our only tests on magnets were ten lines of Fe, Co, Ni, NiO, Co₃Sn₂S₂, CuBi₂O₄ and VN (to which r²SCAN gives moments), of which divalent Cu's lay 1.5 eV below the measured one, and the others from 0.7 below to 0.4 above, while in ionic oxides without moments most lines were about 1 eV too high."}, "notes": ["The sites of Sc are numbered as the structure lists them, and a value without a site is the mean over its atoms.", "A positive shift is a higher binding energy than the reference's. The initial-state part is from the level's depth in the ground state, and the screening part is positive where the hole is screened less well than in the reference. Satellites, vibrations and surfaces are left out.", "The level's depth is from the crystal's own cell, and the screening part from two runs of the supercell with the same settings, with the hole and without. There the hole's atom is a species of its own, and the others may have softer PAW files.", "The reference was calculated at its measured structure.", "The remaining notes are on the crystal's structure and ground state.", "r²SCAN puts the magnetic metals Cr, Fe and Co too low in energy beside many of their compounds, so one that has been made can seem unstable, most of all where that element is among its competing phases.", "r²SCAN can give a metal moments that are too large, or that the real one lacks, and can choose the wrong order."], "caution": "The crystal's structure or ground state is in some doubt; see the notes after the results.", "structure": {"cell": {"a": 9.822, "b": 3.961, "c": 9.418, "beta": 118.83}, "sites": [["Sc", "4i", 0.0009, 0, 0.3284], ["Sc", "4i", 0.1852, 0, 0.103], ["Co", "4i", 0.2728, 0, 0.6256], ["Si", "4i", 0.3543, 0, 0.432], ["Si", "4i", 0.4915, 0, 0.1256]], "relaxed_in": "r²SCAN", "starting_structure": "a calculated one from the Materials Project"}, "values": {"binding_energy_from_the_fermi_level_eV": 398.3, "binding_energy_shift_eV": 0.0, "initial_state_part_eV": -0.23, "screening_part_eV": 0.23, "binding_energy_from_the_fermi_level_by_site_eV": {"Sc1": 398.37, "Sc2": 398.23}, "binding_energy_shift_by_site_eV": {"Sc1": 0.07, "Sc2": -0.07}, "initial_state_part_by_site_eV": {"Sc1": -0.29, "Sc2": -0.16}, "screening_part_by_site_eV": {"Sc1": 0.37, "Sc2": 0.09}, "counted_from": "the Fermi level", "reference_counted_from": "the Fermi level"}, "ground_state": {"method": "r²SCAN", "program": "our DFT code", "energy_above_hull_meV_per_atom": 2, "magnetic_order": "ferrimagnetic", "kind_of_order_is_decided_in_this_method": false}, "notes_on_the_results": {"notes": ["The spins were started in the crystal's ferrimagnetic order. The reference, scandium, is calculated with no moments allowed, so any shift includes what the moments themselves do. The hole changes its atom's valence moment from 0.1 to 0.4 μB at Sc1 and from 0.2 to 1.1 μB at Sc2. A real line then has satellites, and this is the energy of its best screened part.", "The remaining notes are on the crystal's structure and ground state.", "The magnetic order is undecided, since the lowest states are too close to rank with confidence.", "In its magnetic order, a distortion shifts atoms by up to 0.01 Å, which is averaged out in the structure that is given."]}, "run_times": {"this_property": ["VASP, r²SCAN ground state with its core levels, 2 runs: 26 s (2 atoms, 5,200 k-points) and 57 min (20 atoms, 300 k-points, spin-polarised) on 16 vCPUs (AMD EPYC).", "VASP, r²SCAN ΔSCF core-level binding energy from a ground state and a core-hole run, 3 runs: from 11 min (36 atoms, 48 k-points) to 2.1 h (100 atoms, 16 k-points, spin-polarised) on 16 vCPUs, summing to 4.4 h.", "Together these used 85 vCPU-hours.", "Its runs, timed or not, include those on its reference."]}}